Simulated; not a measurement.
{"formula": "LaAu9In2", "space_group": "R-3m", "property": "Mössbauer parameters", "of": {"nucleus": "197Au"}, "method": {"name": "r²SCAN", "program": "dft", "known_error": "Those of linear gold(I) were 11 to 38% too small, and those of square-planar gold(III) up to 1.9 mm/s off, most of all where the measured one is near zero."}, "notes": ["Spin–orbit coupling is left out, which can move the gradients at and beside Au and In. In our tests it moved some heavy elements' by next to nothing, and Bi's in Bi₂Se₃ by over half."], "values": {"sites": {"Au1": {"isomer_shift_mm_per_s": null, "quadrupole_splitting_mm_per_s": -2.69, "Vzz_1e21_V_per_m2": -25.4, "asymmetry": 0, "Vzz_axis": "along c"}, "Au2": {"isomer_shift_mm_per_s": null, "quadrupole_splitting_mm_per_s": -2.3, "Vzz_1e21_V_per_m2": -21.6, "asymmetry": 0, "Vzz_axis": "along c"}, "Au3": {"isomer_shift_mm_per_s": null, "quadrupole_splitting_mm_per_s": -2.32, "Vzz_1e21_V_per_m2": -20.3, "asymmetry": 0.71, "Vzz_axis": "at 40° to its shortest bond (to Au)"}}}, "structure": {"cell": {"a": 5.64, "c": 26.958}, "sites": [["La", "3a", 0, 0, 0], ["Au", "3b", 0, 0, 0.5], ["Au", "6c", 0, 0, 0.3334], ["Au", "18h", 0.1644, 0.8356, 0.248], ["In", "6c", 0, 0, 0.1451]], "relaxed_in": "r²SCAN", "starting_structure": "a calculated one from the Alexandria database"}, "ground_state": {"method": "r²SCAN", "program": "dft", "energy_above_hull_meV_per_atom": 100, "magnetic_order": "none"}, "notes_on_the_results": {"notes": ["The parameters are for atoms at rest. Velocities are for the γ ray of 77.3 keV. The splitting has the sign of eQVzz, for the ground level's tabulated quadrupole moment Q of +547 mb (Stone, IAEA, INDC(NDS)-0833, 2021). A site's number counts its element's sites in the structure's order.", "At Au1 the isomer shift comes out as +1.13 mm/s.", "At Au2 the isomer shift comes out as +2.08 mm/s.", "At Au3 the isomer shift comes out as +0.68 mm/s.", "By Löwdin's projections in the DFT code, Au1's d orbitals hold 9.72 electrons, and dxy + dx²−y² − (dxz + dyz)/2 − dz² is +0.01, with z along the axis of Vzz; Au2's d orbitals hold 9.68 electrons, and dxy + dx²−y² − (dxz + dyz)/2 − dz² is +0.01, with z along the axis of Vzz; Au3's d orbitals hold 9.72 electrons, and dxy + dx²−y² − (dxz + dyz)/2 − dz² is +0.01, with z along the axis of Vzz. These counts move charge from anions to cations, so they compare only between sites with like neighbours, and to about 0.03 electron. A positive imbalance makes Vzz more positive, but uneven p orbitals, which aren't counted, often outweigh it.", "The isomer shift is against a source in Pt, from the density at the nucleus by a straight line that is fitted to the measured shifts of 12 sites. It misses those by nearly a fifth of their range, so the shift isn't given as a value."]}, "run_times": {"this_property": ["r²SCAN single point with electric field gradients (12 atoms, 864 k-points): 96 s on 4 vCPUs (Intel Xeon).", "r²SCAN single point with electric field gradients on a coarser k-mesh as a check (12 atoms, 392 k-points): 30 s on 4 vCPUs (Intel Xeon).", "r²SCAN single point (12 atoms, 392 k-points): 68 s on 4 vCPUs (Intel Xeon).", "Together these used 13 vCPU-minutes."]}}